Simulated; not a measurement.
{"reaction": "[Zr(C₂H₄NO₂)₂(OH)₂(H₂O)₂] ⇌ [Zr(C₂H₄NO₂)₂(OH)₃]⁻ + H₂O + H⁺", "what": "Loss of a proton from Zr(IV) with 2 × glycinate, at a net charge of 0", "ligand": {"name": "glycinate", "as_a_neutral_molecule": "C₂H₅NO₂", "SMILES_without_its_movable_protons,_and_with_its_donors_numbered": "[NH2:1]CC([O-:2])=[O:3]"}, "about": "An equilibrium in water at 25 °C and infinite dilution, of the sort that decides what wet etches, cleans and polishes dissolve and keep in solution. A complex here has one central atom, and is given in its lowest form found, with whatever number of bound waters that has. Ions and ligands are crossed to fill series, so many of these species would really precipitate, polymerise or react further, or form too slowly to be seen, and none of that is considered.", "series": ["Loss of a proton from M(IV) with 2 × glycinate, at a net charge of 0", "Loss of a proton from Zr(IV) with 2 × L, at a net charge of 0", "Loss of a proton from Zr(IV) with n × glycinate, at a net charge of 0", "Loss of a proton from Zr(IV) with 2 × glycinate, at a net charge of q"], "method": {"solvent": "There are two models of the water, both inside a continuum. The fuller one gives each solute 12 explicit outer waters, beyond any that are bound to its centre. The other has no outer waters. The continuum has no hydrogen bonds, and hydrates small or highly charged ions too weakly, so without outer waters a reaction that neutralises charge is often too favourable by many powers of ten.", "structures": "The learned potential OrbMol-v2, with a cheap continuum and corrections from DFT, searched the number of bound waters, the donors, the protons' places, the shape and the conformation. The lowest forms were then relaxed in B3LYP-D4 by PySCF, in C-PCM water with SMD's radii, with def2-SVP on H to F, def2-TZVP on heavier atoms (less the main groups' f functions), and diffuse functions on N, chalcogens and halogens. They were ranked by their free energy in ωB97M-V, the main method, less 8 kJ/mol for each bound water, which is our estimate of its gain from outer waters. The lowest was given outer waters, as were any close second and any likely form with one or two more bound waters, which may last only among outer ones. The lowest of those was then taken, by that method and the potential's vibrations, or by DFT's own where those were in doubt. It's used in every method. The model with no outer waters uses the form from which that cluster was begun, which needn't be its own lowest. Except under its clusters, a species is described below as it is with no outer waters.", "outer_waters": "The learned potential searched about 250 arrangements of the outer waters on that form, and B3LYP-D4 relaxed the whole of the likeliest cluster in which the solute keeps its protons and ligands. Its vibrations are from one-sided differences of DFT's forces, less the potential's estimate of their anharmonic error. A solute X has the chemical potential of X(H₂O)₁₂, less that of (H₂O)₁₂ at a twelfth of the liquid's concentration. One minimum so stands for the liquid's many arrangements. Bound waters may come off as it relaxes, which leaves more than 12 outer ones, and those further ones are subtracted at water's own chemical potential. The solute's conformation isn't searched again among the waters, so it may keep an inner hydrogen bond that they would really open. A free ligand, or an ion with only water's ligands, usually has the mean of two or three independent searches. Any CCSD(T) value with outer waters is ωB97M-V's, plus what CCSD(T) changes in the reaction without them, in which each proton is for this counted as H₃O⁺ less H₂O. There is none if a species has another form among the waters.", "free_energies": "All methods share the terms for nuclear motion: a rigid rotor with B3LYP-D4's unscaled harmonic vibrations, from differences of its forces, with Grimme's free-rotor entropy for modes under about 100 cm⁻¹. Small imaginary wavenumbers, which waters' nearly free turns often give, count as real. The terms include the spin's multiplicity and the symmetry number, which for a complex and its clusters is that of its donors on the nearest ideal polyhedron, halved if it's chiral and its ligand isn't. A linear complex has the whole molecule's, if that is larger. Other forms, conformers and orbital degeneracy aren't counted. Solutes are at 1 mol/L, and water is the pure liquid.", "stand_ins": "So it searched again, with a closed-shell element standing in for the centre, for the outer waters of [Zr(C₂H₄NO₂)₂(OH)₂(H₂O)], and for the forms and outer waters of [Zr(C₂H₄NO₂)₂(OH)₃]⁻. DFT relaxed both results with the real element, and the second was taken if it was clearly lower or a new form.", "energies": "Final energies are single points by PySCF, in the def2-TZVPD basis with density fitting, in SMD's continuum of water at 25 °C, with SMD18's radii for Br and I and at least 2 Å for each metal. Elements past Kr have def2's scalar-relativistic core potentials, and there is no other relativity, no spin–orbit coupling and no counterpoise correction. The second continuum is C-PCM, with 1.2 times the van der Waals radii (1.32 Å for H, and at least 2.4 Å for metals) and no surface tensions. The values in a vacuum are on the same structures. There most ions with two or more negative charges don't bind their last electrons, which only the basis holds in. CCSD(T) is a composite estimate of its basis limit in a vacuum, with ωB97M-V's solvation energy added: Hartree–Fock in quadruple zeta, MP2's correlation extrapolated from triple and quadruple zeta (both by PySCF), and Psi4's DLPNO-CCSD(T) less its local MP2 in triple zeta, with its normal cut-offs, but for a tight one on pairs and looser ones on triples. The bases are jun-cc-pV(n+d)Z for H, B to F and Al to Cl, cc-pwCVnZ for the d block, and aug-cc-pwCVnZ less its highest diffuse shell for the heavier p block, with core potentials from Cu on. The d block's outer cores and the heavier p block's d shells are correlated, and other cores are frozen. On 14 small reactions of ours, the local approximation was 0.014 eV (0.6% of their mean size) from canonical CCSD(T) on average, and at most 0.04 eV (3%), and bound every complex a little too weakly. ", "water": "With outer waters, a water molecule's chemical potential is the step from (H₂O)₁₂ to (H₂O)₁₃, by the means of about 16 searches of each. Without them, it's that of one molecule in the continuum, at 55.34 mol/L.", "protons": "With outer waters, the proton's chemical potential is calculated, as the step from (H₂O)₁₂ to H⁺(H₂O)₁₂. Without them it isn't calculated: its hydration free energy is −1112.5 kJ/mol, which Tissandier and colleagues derived from measurements (as given by Kelly, Cramer and Truhlar, J. Phys. Chem. B 111, 408).", "properties": "Charges, spins and Wiberg's bond orders are of ωB97M-V's orbitals in SMD, in intrinsic atomic orbitals that are built on the free atoms' Hartree–Fock orbitals. The frontier levels are that calculation's too, where the lowest empty one is often a diffuse state, and the dipole is about the centre of mass.", "tests": "Of 464 species that were searched again with twice the starts, 13 came out over 14 kJ/mol lower with outer waters, which is 2.5 powers of ten in a constant, and 13 as much higher. The largest fall was 25 kJ/mol. Of 925 searches of outer waters on ions that had several, 1 ended over 25 kJ/mol above their middle one, or the lower of two. Such a stray is left out, but wouldn't be noticed in a complex with a ligand, which nearly always has only one. In 189 reactions with no outer waters, ωB97M-V/def2-QZVPPD was 2.9 kJ/mol from the main method on average (4.2% of their free energies' mean size). In 189 reactions with no outer waters, ωB97M-V by Psi4 was 0.9 kJ/mol from the main method on average (1.3% of their free energies' mean size).", "runs": "The runs below include those on rival forms, whose warnings needn't apply to the forms that are used."}, "results": [{"model": "with 12 outer waters", "equation": "[Zr(C₂H₄NO₂)₂(OH)₂(H₂O)₂] ⇌ [Zr(C₂H₄NO₂)₂(OH)₃]⁻ + H₂O + H⁺", "known_error": "Against 183 pKa values of complexes and oxoacids that were measured, or follow from measured constants, ωB97M-V's values with 12 outer waters were 1.6 powers of ten off on average (26% of their mean size), with a mean error of −0.3. The other methods' average misses were: PBE0-D3(BJ) 2.2, r²SCAN-D4 2.6, CCSD(T) 2.1 (on 81). Between like-charged cases that differ only in the ion or the ligand, the 1548 changes were off by 55% of their measured mean size, and 90% of the 1221 of a power of ten or more had the right sign. Within one oxidation state, the 563 changes were off by 80% of their measured mean size, and 85% of the 362 of a power of ten or more had the right sign. The check of ωB97M-V, whose marks were 2 powers of ten, 50% and 85%, was missed. For the 50 with this case's charges, the mean error was −1.0, with a standard deviation of 2.2. For the 2 with this ion, the mean error was −2.1. Too few have this ligand to give an error for those.", "scatter": "Independent searches of one solute's outer waters scatter by about 6 kJ/mol, which here is a standard deviation of about 1.4 in the value.", "pKa": {"ωB97M-V": 6.7, "PBE0-D3(BJ)": 4.1, "r²SCAN-D4": 5.3}, "agreement": "The 3 methods agree in sign, and span 2.6, or 39% of ωB97M-V's value. They share the structures and the model of the water, whose errors aren't in that spread."}, {"model": "with no outer waters", "equation": "[Zr(C₂H₄NO₂)₂(OH)₂(H₂O)] ⇌ [Zr(C₂H₄NO₂)₂(OH)₃]⁻ + H⁺", "known_error": "Against 184 pKa values of complexes and oxoacids that were measured, or follow from measured constants, ωB97M-V's values with no outer waters were 3.7 powers of ten off on average (61% of their mean size), with a mean error of −1.6. The other methods' average misses were: PBE0-D3(BJ) 3.7, r²SCAN-D4 3.6, LC-ωPBE-D3(BJ) 3.8, CCSD(T) 4.3 (on 98). Between like-charged cases that differ only in the ion or the ligand, the 1583 changes were off by 91% of their measured mean size, and 87% of the 1256 of a power of ten or more had the right sign. Within one oxidation state, the 564 changes were off by 118% of their measured mean size, and 85% of the 363 of a power of ten or more had the right sign. The check of ωB97M-V, whose marks were 2 powers of ten, 50% and 85%, was missed. For the 51 with this case's charges, the mean error was −1.4, with a standard deviation of 3.9. For the 2 with this ion, the mean error was −3.8. Too few have this ligand to give an error for those.", "pKa": {"ωB97M-V": 4.6, "PBE0-D3(BJ)": 7.7, "r²SCAN-D4": 6.3, "LC-ωPBE-D3(BJ)": 7.4, "CCSD(T)": 7.2}, "agreement": "The 5 methods agree in sign, and span 3.1, or 67% of ωB97M-V's value. They share the structures and the model of the water, whose errors aren't in that spread.", "in_another_continuum": {"ωB97M-V in C-PCM": 4.3}}], "free_energy's_parts_kJ_per_mol": {"ωB97M-V energy in a vacuum": 1312.2, "ωB97M-V SMD solvation": -120.7, "the protons' cited hydration": -1112.5, "B3LYP-D4 nuclear motion, with spin and symmetry": -52.5, "total with no outer waters": 26.5, "ωB97M-V change to the model with outer waters": 11.8, "total with 12 outer waters": 38.3}, "species": [{"species": "[Zr(C₂H₄NO₂)₂(OH)₂(H₂O)]", "spin": "singlet", "coordination_number": 7, "shape": "capped octahedral", "opposite_each_other": ["OH and amine N of C₂H₄NO₂"], "bonds_to_the_centre": [{"donor": "carboxyl O of C₂H₄NO₂", "B3LYP-D4_lengths_Å": [2.157, 2.195], "ωB97M-V_bond_orders": [0.5, 0.45]}, {"donor": "amine N of C₂H₄NO₂", "B3LYP-D4_lengths_Å": [2.393, 2.393], "ωB97M-V_bond_orders": [0.36, 0.34]}, {"donor": "OH", "B3LYP-D4_lengths_Å": [2.017, 2.023], "ωB97M-V_bond_orders": [0.83, 0.82]}, {"donor": "H₂O", "B3LYP-D4_lengths_Å": [2.365], "ωB97M-V_bond_orders": [0.29]}], "ωB97M-V_charges_e": {"Zr": 1.71, "C₂H₄NO₂, on average": -0.46, "H₂O": 0.17, "OH, on average": -0.48}, "most_positive_proton": {"on": "O", "ωB97M-V_charge_e": 0.435, "B3LYP-D4_bond_length_Å": 0.971}, "ωB97M-V_levels_eV": {"highest filled": -10.21, "lowest empty": 0.646}, "ωB97M-V_dipole_D": 16.12, "ωB97M-V_SMD_solvation_energy_kJ_per_mol": -204.0, "CCSD_T1_diagnostic": 0.0163, "B3LYP-D4_zero_point_energy_kJ_per_mol": 500.5, "symmetry_number": 0.5, "searched": {"relaxations by the learned potential": 264, "constitutions ranked by DFT": 32, "forms that DFT began to relax": 9}, "other_forms": [{"form": "[Zr(C₂H₄NO₂)(C₂H₅NO₂)(OH)₃]", "spin": "singlet", "shape": "octahedral", "donors": {"amine N of C₂H₄NO₂": 1, "carboxyl O of C₂H₄NO₂": 1, "carboxyl O of C₂H₅NO₂": 1, "OH": 3}, "the_ligands'_movable_protons_are_on": {"amine N": 1}, "free_energy_above_it_with_no_outer_waters_kJ_per_mol": {"ωB97M-V": 5.2, "PBE0-D3(BJ)": -1.6, "r²SCAN-D4": -1.8, "LC-ωPBE-D3(BJ)": 0.2}}, {"form": "[Zr(C₂H₄NO₂)(C₂H₅NO₂)(OH)₃(H₂O)]", "spin": "singlet", "shape": "octahedral", "donors": {"carboxyl O of C₂H₅NO₂": 1, "carboxyl O of C₂H₄NO₂": 1, "OH": 3, "H₂O": 1}, "the_ligands'_movable_protons_are_on": {"amine N": 1}, "free_energy_above_it_with_no_outer_waters_kJ_per_mol": {"ωB97M-V": 14.1, "PBE0-D3(BJ)": 5.2, "r²SCAN-D4": -1.7, "LC-ωPBE-D3(BJ)": 14.1}}], "B3LYP-D4_harmonic_wavenumbers_cm⁻¹": "42 47 71 88 91 117 123 150 168 173 180 192 205 221 242 257 268 289 308 318 326 406 408 413 485 504 507 525 562 570 575 585 594 598 608 718 721 922 926 938 942 1060 1068 1079 1084 1158 1164 1308 1315 1333 1346 1379 1384 1425 1428 1575 1585 1586 1646 1669 3070 3075 3128 3131 3485 3488 3556 3557 3746 3816 3822 3824", "B3LYP-D4_atoms_Å": "Zr 0.000 0.000 0.000; N -1.866 -0.950 -1.159; C -3.134 -0.805 -0.426; C -2.883 -0.592 1.064; O -1.674 -0.283 1.391; O -3.815 -0.690 1.872; H -1.652 -1.940 -1.300; H -1.941 -0.539 -2.092; H -3.802 -1.667 -0.566; H -3.667 0.088 -0.788; N 1.446 1.818 -0.578; C 0.785 3.120 -0.423; C -0.714 2.959 -0.643; O -1.149 1.741 -0.546; O -1.437 3.933 -0.863; H 2.308 1.777 -0.031; H 1.713 1.671 -1.554; H 1.184 3.889 -1.100; H 0.921 3.479 0.610; O 0.053 -2.293 0.575; O 1.119 0.192 1.675; O 1.045 -0.770 -1.543; H -0.281 -2.496 1.464; H 0.929 -2.709 0.521; H 0.914 -0.315 2.473; H 0.915 -1.660 -1.901", "forms_compared_with_outer_waters": {"about": "Each is from its own search, and as DFT left it. Their free energies are by ωB97M-V and the learned potential's vibrations, and are unsure by about 10 kJ/mol. ", "forms": [{"form": "[Zr(C₂H₄NO₂)₂(OH)₂(H₂O)₂]", "spin": "singlet", "shape": "dodecahedral", "donors": {"amine N of C₂H₄NO₂": 2, "carboxyl O of C₂H₄NO₂": 2, "H₂O": 2, "OH": 2}, "free_energy_kJ_per_mol": 0}, {"form": "[Zr(C₂H₄NO₂)₂(OH)₂(H₂O)]", "spin": "singlet", "shape": "pentagonal bipyramidal", "donors": {"amine N of C₂H₄NO₂": 2, "carboxyl O of C₂H₄NO₂": 2, "H₂O": 1, "OH": 2}, "free_energy_kJ_per_mol": 12}, {"form": "[Zr(C₂H₄NO₂)(C₂H₅NO₂)(OH)₃]", "spin": "singlet", "shape": "octahedral", "donors": {"amine N of C₂H₄NO₂": 1, "carboxyl O of C₂H₄NO₂": 1, "carboxyl O of C₂H₅NO₂": 1, "OH": 3}, "the_ligands'_movable_protons_are_on": {"amine N": 1}, "free_energy_kJ_per_mol": 13}, {"form": "[Zr(C₂H₄NO₂)(C₂H₅NO₂)(OH)₃(H₂O)]", "spin": "singlet", "shape": "octahedral", "donors": {"carboxyl O of C₂H₅NO₂": 1, "carboxyl O of C₂H₄NO₂": 1, "OH": 3, "H₂O": 1}, "the_ligands'_movable_protons_are_on": {"amine N": 1}, "free_energy_kJ_per_mol": 29}]}, "its_clusters_with_outer_waters": [{"its_form_in_this_cluster": {"form": "[Zr(C₂H₄NO₂)₂(OH)₂(H₂O)₂]", "spin": "singlet", "shape": "dodecahedral", "donors": {"amine N of C₂H₄NO₂": 2, "carboxyl O of C₂H₄NO₂": 2, "H₂O": 2, "OH": 2}}, "hydrogen_bonds_given_to_the_outer_waters": 5, "hydrogen_bonds_taken_from_them": 6, "ωB97M-V_charge_on_them_e": -0.11, "B3LYP-D4_bonds_to_the_centre_Å": {"carboxyl O of C₂H₄NO₂": [2.17, 2.189], "amine N of C₂H₄NO₂": [2.406, 2.412], "OH": [2.087, 2.119], "H₂O": [2.347, 2.381]}, "ωB97M-V_chemical_potential_less_that_with_no_outer_waters_kJ_per_mol": -29.3}], "the_first_cluster's_B3LYP-D4_atoms_Å": "Zr 0.000 0.000 0.000; N -1.675 -0.869 -1.502; C -2.961 -1.114 -0.843; C -2.766 -1.346 0.647; O -1.630 -0.938 1.119; O -3.651 -1.854 1.340; H -1.304 -1.742 -1.879; H -1.800 -0.221 -2.287; H -3.512 -1.961 -1.277; H -3.599 -0.222 -0.941; N 1.217 2.066 -0.197; C 0.378 3.248 -0.441; C -1.079 2.862 -0.655; O -1.358 1.612 -0.516; O -1.919 3.726 -0.939; H 1.755 2.191 0.659; H 1.894 1.947 -0.951; H 0.719 3.811 -1.322; H 0.415 3.932 0.418; O 0.351 -2.308 -0.236; O 1.691 -0.413 1.209; O 1.010 -0.088 -1.825; H 0.171 -2.846 0.579; H 1.266 -2.558 -0.530; H 2.033 -1.307 1.071; H 0.873 -0.881 -2.363; O -0.311 1.274 1.987; H 0.056 0.809 2.770; H -1.272 1.447 2.194; O -2.261 1.313 -3.660; H -1.304 1.557 -3.665; H -2.657 1.909 -3.007; O 3.699 3.380 1.935; H 4.365 3.560 2.616; H 3.883 2.456 1.634; O 2.896 -2.888 -0.997; H 3.303 -2.003 -1.179; H 3.412 -3.258 -0.265; O -2.872 1.730 2.636; H -3.029 1.069 3.356; H -3.453 1.455 1.911; O 3.718 -0.322 -1.589; H 2.751 -0.133 -1.691; H 3.959 0.105 -0.740; O -0.130 -3.799 1.994; H 0.681 -4.205 2.337; H -0.423 -3.176 2.698; O 1.123 3.573 3.034; H 2.022 3.486 2.646; H 0.608 2.850 2.628; O 0.437 1.871 -3.580; H 0.703 1.152 -2.944; H 0.894 1.662 -4.408; O -1.098 -1.749 3.651; H -1.324 -1.396 2.754; H -0.284 -1.258 3.893; O -3.146 -0.149 4.623; H -2.920 0.210 5.494; H -2.408 -0.765 4.397; O 4.049 0.811 1.017; H 3.163 0.370 1.166; H 4.682 0.308 1.552; O 1.200 -0.197 3.798; H 1.846 0.321 4.300; H 1.566 -0.312 2.877"}, {"species": "[Zr(C₂H₄NO₂)₂(OH)₃]⁻", "spin": "singlet", "coordination_number": 7, "shape": "pentagonal bipyramidal", "opposite_each_other": ["OH and OH", "amine N of C₂H₄NO₂ and carboxyl O of C₂H₄NO₂"], "bonds_to_the_centre": [{"donor": "carboxyl O of C₂H₄NO₂", "B3LYP-D4_lengths_Å": [2.236, 2.266], "ωB97M-V_bond_orders": [0.41, 0.38]}, {"donor": "amine N of C₂H₄NO₂", "B3LYP-D4_lengths_Å": [2.408, 2.412], "ωB97M-V_bond_orders": [0.33, 0.33]}, {"donor": "OH", "B3LYP-D4_lengths_Å": [2.051, 2.052, 2.069], "ωB97M-V_bond_orders": [0.75, 0.75, 0.73]}], "ωB97M-V_charges_e": {"Zr": 1.64, "C₂H₄NO₂, on average": -0.52, "OH, on average": -0.53}, "most_positive_proton": {"on": "O", "ωB97M-V_charge_e": 0.384, "B3LYP-D4_bond_length_Å": 0.966}, "ωB97M-V_levels_eV": {"highest filled": -10.026, "lowest empty": 0.765}, "ωB97M-V_dipole_D": 6.12, "ωB97M-V_SMD_solvation_energy_kJ_per_mol": -324.7, "CCSD_T1_diagnostic": 0.0167, "B3LYP-D4_zero_point_energy_kJ_per_mol": 464.8, "symmetry_number": 1, "searched": {"relaxations by the learned potential": 528, "constitutions ranked by DFT": 64, "forms that DFT began to relax": 18}, "other_forms": [{"form": "[Zr(C₂H₄NO₂)₂(OH)₃(H₂O)]⁻", "spin": "singlet", "shape": "dodecahedral", "donors": {"amine N of C₂H₄NO₂": 2, "carboxyl O of C₂H₄NO₂": 2, "OH": 3, "H₂O": 1}, "free_energy_above_it_with_no_outer_waters_kJ_per_mol": {"ωB97M-V": 28.3, "PBE0-D3(BJ)": 35.8, "r²SCAN-D4": 28.4, "LC-ωPBE-D3(BJ)": 35.6}}], "B3LYP-D4_harmonic_wavenumbers_cm⁻¹": "34 57 74 77 88 103 117 132 161 167 184 205 211 222 230 254 269 281 304 355 381 389 397 408 484 489 501 508 552 568 576 586 590 613 719 721 920 922 936 939 1049 1052 1087 1088 1154 1156 1310 1311 1347 1351 1392 1400 1430 1437 1587 1589 1627 1637 3065 3066 3121 3122 3486 3490 3560 3562 3817 3841 3845", "B3LYP-D4_atoms_Å": "Zr 0.000 0.000 0.000; N 1.609 -1.409 -1.107; C 1.255 -1.753 -2.489; C 0.362 -0.673 -3.093; O -0.170 0.138 -2.256; O 0.172 -0.642 -4.321; H 2.489 -0.888 -1.085; H 1.767 -2.250 -0.549; H 0.671 -2.687 -2.492; H 2.134 -1.912 -3.132; N -1.798 1.525 -0.509; C -2.107 2.446 0.589; C -1.744 1.810 1.926; O -0.948 0.801 1.860; O -2.182 2.285 2.984; H -1.580 2.035 -1.366; H -2.612 0.943 -0.724; H -1.487 3.351 0.489; H -3.160 2.767 0.602; O 1.114 -0.884 1.504; O -1.398 -1.485 -0.220; O 1.195 1.650 -0.248; H 1.200 2.257 -0.999; H 0.861 -0.600 2.393; H -2.004 -1.635 -0.956", "its_clusters_with_outer_waters": [{"hydrogen_bonds_given_to_the_outer_waters": 3, "hydrogen_bonds_taken_from_them": 8, "ωB97M-V_charge_on_them_e": -0.43, "B3LYP-D4_bonds_to_the_centre_Å": {"carboxyl O of C₂H₄NO₂": [2.228, 2.269], "amine N of C₂H₄NO₂": [2.383, 2.401], "OH": [2.048, 2.057, 2.104]}, "ωB97M-V_chemical_potential_less_that_with_no_outer_waters_kJ_per_mol": -24.5}], "the_first_cluster's_B3LYP-D4_atoms_Å": "Zr 0.000 0.000 0.000; N 1.051 -1.664 -1.343; C 0.486 -1.796 -2.690; C -0.163 -0.494 -3.126; O -0.306 0.395 -2.213; O -0.544 -0.349 -4.303; H 2.048 -1.413 -1.409; H 1.016 -2.561 -0.857; H -0.303 -2.562 -2.689; H 1.235 -2.096 -3.439; N -1.550 1.822 -0.204; C -2.366 2.016 1.000; C -1.609 1.545 2.234; O -0.592 0.780 2.002; O -1.982 1.870 3.366; H -1.010 2.666 -0.407; H -2.145 1.656 -1.017; H -2.684 3.060 1.139; H -3.274 1.399 0.927; O 1.010 -1.264 1.346; O -1.751 -1.061 -0.203; O 1.457 1.418 -0.244; H 1.449 2.082 -0.955; H 0.880 -0.992 2.266; H -2.463 -0.745 -0.807; O 3.674 -1.356 1.162; H 2.678 -1.397 1.247; H 4.024 -2.080 1.702; O 0.527 -3.925 1.408; H 0.737 -2.952 1.393; H 1.342 -4.362 1.120; O 1.653 1.361 3.654; H 2.345 1.410 2.955; H 0.837 1.149 3.157; O -3.546 -1.404 1.782; H -3.290 -2.167 2.322; H -2.800 -1.285 1.134; O -4.039 -4.637 -0.856; H -4.292 -5.260 -0.159; H -3.097 -4.391 -0.655; O -3.861 -0.109 -1.675; H -4.447 -0.855 -1.413; H -3.740 -0.150 -2.650; O -3.294 0.015 -4.405; H -3.522 0.906 -4.709; H -2.310 -0.017 -4.423; O -1.518 -3.738 -0.491; H -0.823 -3.950 0.173; H -1.616 -2.752 -0.418; O 0.602 2.982 -2.623; H 0.198 2.086 -2.633; H 1.180 3.002 -3.400; O -5.240 -2.159 -0.352; H -4.743 -1.904 0.458; H -4.874 -3.047 -0.574; O 3.498 1.438 1.531; H 2.780 1.496 0.846; H 3.754 0.494 1.502; O 4.018 -1.018 -1.532; H 4.445 -1.790 -1.931; H 4.011 -1.204 -0.562"}], "run_times": ["a search by a learned potential (OrbMol-v2, with a cheap continuum), with single points and forces by B3LYP-D4 in C-PCM water in PySCF, 2 runs (34 to 35 atoms): 1,218 to 1,528 s each on 16 vCPUs (AMD EPYC, Intel Xeon).", "relaxation of the likeliest forms by B3LYP-D4 in C-PCM water, in PySCF, 3 runs (28 to 31 atoms): 801 to 1,076 s each on 16 vCPUs (AMD EPYC).", "a search by a learned potential (OrbMol-v2, with a cheap continuum), with single points by B3LYP-D4 in C-PCM water in PySCF (3 atoms): 18 s on 8 vCPUs (AMD EPYC).", "relaxation of the likeliest forms by B3LYP-D4 in C-PCM water, in PySCF (3 atoms): 17 s on 4 vCPUs (AMD EPYC).", "vibrations by B3LYP-D4 in C-PCM water, in PySCF (3 atoms): 5 s on 4 vCPUs (AMD EPYC).", "def2-TZVPD single points in PySCF, in four functionals in SMD water, and in ωB97M-V also in C-PCM and a vacuum (3 atoms): 11 s on 4 vCPUs (AMD EPYC).", "def2-TZVPD single points in PySCF, in four functionals in SMD water, and in ωB97M-V also in C-PCM and a vacuum, 8 runs (25 to 29 atoms): 575 to 1,220 s each on 8 vCPUs (AMD EPYC, Intel Xeon).", "vibrations by B3LYP-D4 in C-PCM water, in PySCF, 5 runs (25 to 29 atoms): 1,024 to 1,685 s each on 16 vCPUs (AMD EPYC, Intel Xeon).", "a search for forms with more bound waters by a learned potential (OrbMol-v2, with a cheap continuum), with single points by B3LYP-D4 in C-PCM water in PySCF, 2 runs (28 to 29 atoms): 64 to 99 s each on 8 vCPUs (AMD EPYC, Intel Xeon).", "a search of outer waters by a learned potential (OrbMol-v2, with a cheap continuum), 5 runs (61 to 65 atoms): 1,069 to 1,663 s each on 32 vCPUs (AMD EPYC, Intel Xeon).", "relaxation with outer waters by B3LYP-D4 in C-PCM water, in PySCF, 10 runs (61 to 65 atoms): 854 to 4,104 s each on 32 vCPUs (AMD EPYC, Intel Xeon).", "a search of outer waters by a learned potential (OrbMol-v2, with a cheap continuum), with a closed-shell stand-in for the centre, 5 runs (61 to 65 atoms): 1,399 to 2,796 s each on 32 vCPUs (AMD EPYC, Intel Xeon).", "def2-TZVPD single points in PySCF, in three functionals in SMD water, 5 runs (61 to 65 atoms): 1,260 to 1,612 s each on 32 vCPUs (AMD EPYC, Intel Xeon).", "vibrations with outer waters by B3LYP-D4 in C-PCM water, in PySCF, 7 runs (61 to 65 atoms): 3,171 to 7,299 s each on 32 vCPUs (AMD EPYC, Intel Xeon).", "a search by a learned potential (OrbMol-v2, with a cheap continuum and a closed-shell stand-in for the centre), with single points and forces by B3LYP-D4 in C-PCM water in PySCF (34 atoms): 1,617 s on 16 vCPUs (AMD EPYC)."]}